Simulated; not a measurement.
{"material": "amorphous Si₈₉Y₁₁ oxide", "nominal_atomic_percent": {"O": 66.04, "Si": 30.22, "Y": 3.74}, "how_its_cells_were_made": "The learned potential PET-MAD-S 1.6 cooled 6 melts of about 101 atoms (starting temperature 4200 to 4500 K) at 92 to 99 K/ps, with its pressure corrected to DFT's, to 45% of their starting temperature, and then to 300 K in a few ps. VASP, in r²SCAN+rVV10 without spin, then relaxed each glass's atoms and volume at 0 K. Springs kept the hot anions from pairing. So fast a quench leaves more disorder than a real glass has, and the composition may really crystallise or unmix.", "cell": "Number 6 of 6. One cell's values scatter about the glass's.", "atoms_in_the_cell": {"O": 65, "Si": 31, "Y": 2}, "structure": {"method": "A learned potential's quench, last relaxed in r²SCAN+rVV10 by our DFT code.", "cubic_cell_side_angstrom": 10.895, "positions_angstrom": {"O": [[1.24, 10.49, 3.19], [6.69, 0.24, 10.47], [7.52, 8.43, 3.77], [6.0, 5.4, 10.83], [10.32, 1.13, 2.82], [8.29, 6.71, 0.64], [8.54, 0.58, 8.64], [3.26, 10.2, 5.33], [7.16, 2.42, 4.43], [2.75, 0.42, 10.09], [8.33, 4.65, 5.09], [2.36, 3.78, 7.7], [2.65, 3.83, 5.21], [8.46, 8.24, 6.1], [0.62, 9.96, 5.77], [9.76, 5.97, 6.84], [2.81, 8.13, 3.06], [3.64, 4.27, 9.87], [6.85, 9.46, 8.36], [10.66, 5.96, 1.75], [10.04, 8.26, 8.22], [9.38, 3.02, 8.98], [5.42, 1.32, 1.65], [3.65, 6.56, 0.31], [4.24, 5.76, 3.52], [6.87, 9.94, 1.8], [1.65, 6.07, 3.74], [1.01, 3.5, 9.87], [6.11, 7.36, 1.81], [3.56, 7.25, 5.46], [4.98, 9.06, 3.43], [5.13, 7.39, 7.78], [8.93, 3.48, 2.83], [8.05, 1.34, 1.54], [9.9, 5.12, 10.29], [6.73, 2.51, 8.42], [0.26, 8.23, 2.89], [10.02, 2.77, 0.64], [1.21, 2.74, 3.23], [8.37, 0.12, 4.92], [1.73, 5.96, 9.06], [6.53, 4.6, 3.09], [5.09, 0.6, 4.12], [1.45, 1.5, 5.43], [1.93, 9.35, 0.92], [4.54, 3.01, 3.59], [4.76, 0.63, 8.46], [7.71, 6.97, 8.24], [4.48, 5.13, 6.63], [2.97, 1.12, 2.53], [8.76, 9.48, 10.22], [0.03, 3.95, 5.34], [10.63, 7.65, 10.69], [3.45, 9.15, 8.89], [6.23, 6.85, 5.51], [10.07, 6.32, 4.32], [5.9, 9.39, 5.71], [6.23, 7.86, 10.2], [8.65, 2.19, 6.6], [6.41, 0.91, 6.46], [4.35, 4.23, 1.44], [2.3, 0.26, 7.54], [0.98, 0.94, 0.95], [0.48, 9.95, 9.84], [4.51, 2.61, 6.78]], "Si": [[1.66, 9.08, 2.52], [9.82, 5.14, 5.43], [1.3, 3.02, 4.83], [1.9, 0.0, 6.0], [7.71, 3.8, 3.85], [2.16, 4.43, 9.16], [4.46, 1.53, 2.95], [4.76, 10.05, 4.73], [9.02, 7.32, 7.35], [6.73, 0.52, 1.16], [4.83, 6.67, 6.34], [10.33, 3.56, 10.17], [6.34, 8.7, 2.65], [7.66, 10.39, 9.42], [7.66, 1.37, 5.56], [9.84, 6.34, 0.41], [3.37, 10.73, 8.68], [9.36, 2.16, 1.98], [6.68, 6.78, 0.42], [3.51, 3.84, 6.58], [10.16, 8.88, 9.71], [4.91, 4.42, 2.92], [6.42, 7.91, 8.61], [5.56, 1.7, 7.58], [0.23, 6.58, 3.16], [4.37, 5.15, 0.12], [7.02, 8.26, 5.31], [8.32, 2.13, 8.18], [3.09, 6.79, 3.96], [1.52, 10.71, 10.88], [1.28, 1.21, 2.55]], "Y": [[2.39, 7.69, 10.01], [10.06, 10.05, 4.26]]}}, "density": {"method": "The volume that VASP's r²SCAN+rVV10 gave after the learned potential's quench.", "known_error": "It was 4% from the measured density (root mean square) in 45 oxide glasses and dense films.", "g_per_cm3": 2.68}, "thermal_conductivity": {"method": "Calculated by the harmonic theory of Allen and Feldman, in r²SCAN+rVV10 without spin, by our plane-wave PAW DFT code. That relaxed the cell's atoms again at its volume, to 0.003 eV/Å, and found its force constants by perturbation theory, at 500 eV and Γ. They were interpolated to 4×4×4 wavevectors, with the long-ranged forces of the Born charges. A mode's diffusivity sums its couplings to the others by the heat flux, and we gave that sum's delta function a Gaussian's standard deviation of 1.5 meV, which is four spacings of the lower half of the modes. The modes have Bose–Einstein statistics, and the structure is frozen at every temperature. Anharmonicity, the long free paths of sound waves, any electrons' heat and a film's interfaces are left out.", "known_error": "It usually reads low, and it failed its check on films. For about 55 bulk oxide glasses at room temperature, it gave a median 0.8 of the measured value, and 0.65 to 1.1 for eight in ten. About a quarter of those were measured as diffusivities, which we multiplied by our own heat capacities. For 19 oxide and nitride films the median was 0.8 too, but that range was 0.5 to 1.6, and it predicted the changes between one laboratory's films no better than assuming none. In–Zn and In–Ga–Zn oxides read 0.45 to 0.75, and no oxide of Hf or Zr could be checked. Other temperatures are nearly unchecked, and the cold values can be much lower still, as Si₃N₄'s was at 100 K.", "at_300_k_w_per_m_k": 1.05, "along_x_y_and_z_at_300_k_w_per_m_k": [1.16, 0.938, 1.05], "by_temperature_w_per_m_k": {"100 K": 0.5, "150 K": 0.71, "200 K": 0.858, "250 K": 0.967, "300 K": 1.05, "400 K": 1.16, "500 K": 1.24, "600 K": 1.28}}, "dielectric_response": {"method": "Perturbation theory in r²SCAN+rVV10 by our DFT code, on a shifted 2×2×2 mesh, with the ions' part from the harmonic modes at Γ. One soft mode can dominate that part in a cell.", "known_error": "These weren't themselves checked against measurements. In 356 oxide cells both constants were a median 2% above those of a method in VASP, whose static constant erred by about 25% against measured oxides. That one was 1.6 to 1.8 times too high for five of nine films with much La or Zr, and only 0.4 to 0.6 of the four highest measured constants, those of Nb₂O₅, SrTa₂O₆, LaLuO₃ and a bismuth borate.", "electronic_dielectric_constant": 2.41, "static_dielectric_constant": 4.99, "mean_born_charges_e": {"O": -1.68, "Si": 3.31, "Y": 3.4}}, "run_times": ["r²SCAN+rVV10 relaxation, perturbation theory with a field and Allen–Feldman sums in our DFT code (98 atoms): 376 s on 16 vCPUs (AMD EPYC)."]}